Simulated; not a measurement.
{"formula": "LiCuVO4", "space_group": "Imma", "property": "vacancy", "of": {"defect": "Li vacancy", "charge": 0}, "method": {"name": "r²SCAN supercell, relaxed in a fixed cell", "program": "dft", "known_error": "In 25 pure metals the vacancy's energy was 0.3 eV from the measured one on average and up to 1.1 eV off, and five vacancies other than O's in compounds with a gap were 0.2 to 1.1 eV too low; no alloy or metallic compound was checked, and of magnetic compounds only two oxides, whose O vacancies were 0.3 and 0.9 eV too high."}, "notes": ["It is in an antiferromagnetic supercell of 112 atoms that repeats every 11.3 Å.", "In the compound the chemical potential of Li is at most its element's, and wherever it is lower, the vacancy costs less by as much.", "Only the neutral defect was calculated, though in a crystal with a gap a charged one may cost less.", "The remaining notes are on the crystal's structure and ground state.", "r²SCAN can choose the wrong magnetic order, or give one to a crystal that really has none."], "caution": "Some of these results are doubtful; see the notes after them.", "values": {"formation_energy_with_its_atom_put_in_its_element_eV": 4.41, "the_same_with_no_atom_moved_eV": 4.79, "element_as": "bcc Li (space group Im-3m)", "change_of_net_moment_muB": null}, "structure": {"cell": {"a": 5.638, "b": 5.739, "c": 8.764}, "sites": [["Li", "4c", 0.25, 0.25, 0.25], ["Cu", "4a", 0, 0, 0], ["V", "4e", 0, 0.25, 0.6164], ["O", "8h", 0, 0.0137, 0.7269], ["O", "8i", 0.2366, 0.25, -0.001]], "relaxed_in": "r²SCAN", "starting_structure": "a measured one from the Crystallography Open Database"}, "ground_state": {"method": "r²SCAN", "program": "dft", "energy_above_hull_meV_per_atom": 5, "magnetic_order": "antiferromagnetic"}, "notes_on_the_results": {"notes": ["Relaxing moves the nearest atoms: 6 O by 0.09 Å outwards.", "It has a net moment of 0.07 μB. This cell's electrons don't divide between the spins in whole numbers, as a lone defect's would, so its moment is unsure. The crystal's gap in r²SCAN is 1.08 eV, and the vacancy leaves 1.0 holes in the valence band or near it. Electrons or holes crowd the band of so small a cell, and an estimate of that, 0.08 eV, has been taken off the energy.", "Many real oxides, nitrides and halides trap a hole on one or two anions beside a cation's vacancy, and a functional without exact exchange tends to spread it. So such a vacancy's empty levels may lie much deeper in the gap, and nothing here shows that it is a shallow acceptor.", "A learned potential (PET-OMat) gave DFT its first guess, and found no other low minimum by pushing the atoms around this vacancy.", "The remaining notes are on the crystal's structure and ground state.", "Learned potentials relaxed some other structures of this formula and put them higher, and DFT didn't calculate them, so one may still be lower.", "Without a U, the gap in r²SCAN of a compound with moments on an open d shell can be several times too narrow."]}, "run_times": {"this_property": ["The learned potential PET-OMat, relaxations of a supercell with a vacancy (111 atoms, 1 defect position): 2.0 min on 16 vCPUs (Intel Xeon).", "r²SCAN relaxation in a fixed cell, 2 runs (8 k-points, spin-polarised): 94 s (111 atoms, 5 steps) and 1.9 min (112 atoms, 6 steps) on 16 vCPUs (AMD EPYC).", "r²SCAN single point, 5 runs (spin-polarised): from 14 s (28 atoms, 64 k-points) to 1.9 min (111 atoms, 16 k-points) on 16 vCPUs (AMD EPYC), summing to 5.1 min.", "Together these used 2.8 vCPU-hours.", "Its runs, timed or not, include those on the perfect crystal, but not any shared ones behind its element's energy."]}}